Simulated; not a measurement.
{"formula": "V4SiC2P", "space_group": "P-6m2", "property": "plasma frequency and Fermi velocity", "method": {"name": "r²SCAN", "program": "The DFT code and BoltzTraP2 26.3.1", "known_error": "In our tests on 28 metals, its plasma frequencies missed the measured ones by 13% in the median and were mostly too high, most of all in the magnets Fe and FeSn, at 1.7 and 2.6 times the measured."}, "notes": ["BoltzTraP2 interpolated the bands from 208 irreducible k-points. The sums over the Fermi surface are at 300 K, without spin–orbit coupling. The plasma frequency is Drude's, unscreened. All electrons are taken to have one mean free path λ, which isn't calculated. Correlations that make electrons heavier are left out."], "values": {"plasma_frequency_eV": 4.15, "rms_fermi_velocity_1e5_m_per_s": 3.59, "resistivity_times_mean_free_path_1e-16_ohm_m2": 11.3, "lowest_plasma_frequency_eV": 3.84, "highest_plasma_frequency_eV": 4.71, "resistivity_times_mean_free_path_along_best_axis_1e-16_ohm_m2": 9.65, "resistivity_times_mean_free_path_along_worst_axis_1e-16_ohm_m2": 12.4}, "structure": {"cell": {"a": 3.013, "c": 11.328}, "sites": [["V", "2g", 0, 0, 0.3545], ["V", "2h", "1/3", "2/3", 0.1628], ["Si", "1a", 0, 0, 0], ["C", "2i", "2/3", "1/3", 0.2563], ["P", "1d", "1/3", "2/3", 0.5]], "relaxed_in": "r²SCAN", "starting_structure": "a calculated one from the Open Quantum Materials Database"}, "ground_state": {"method": "r²SCAN", "program": "dft", "energy_above_hull_meV_per_atom": 32, "magnetic_order": "none"}, "notes_on_the_results": {"notes": ["The plasma frequency is 3.84 eV in the ab plane and 4.71 along c, with a root mean square of 4.15. On their own k-mesh, these sums have 0.57 states per eV and atom at the Fermi level.", "The resistivity times λ is 12.4 × 10⁻¹⁶ Ω m² in the ab plane and 9.65 along c, with a harmonic mean of 11.3."]}, "run_times": {"this_property": ["r²SCAN single point with band energies, 2 runs (8 atoms, 676 k-points): 15 s (bands at 81 k-points) and 19 s (bands at 208 k-points) on 4 vCPUs (AMD EPYC).", "r²SCAN single point with band energies (8 atoms, 676 k-points, bands at 320 k-points): 14 s on 16 vCPUs (AMD EPYC).", "BoltzTraP2, band interpolation and Boltzmann transport, 2 runs (8 atoms, 5 bands): 4 s (208 irreducible k-points) and 5 s (81 irreducible k-points) on 4 vCPUs (AMD EPYC).", "Together these used 6.6 vCPU-minutes."]}}